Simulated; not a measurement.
{"formula": "Ba2Pd6SnSi", "space_group": "C2/m", "property": "relaxed structure and formation energy", "method": {"name": "r²SCAN", "program": "dft", "known_error": "On alloys and other crystals with few anions or none in our tests, it missed measured formation enthalpies by 0.05 eV per atom and volumes by 1.5% on average. Its competing phases and elements may have used any of our builds. Put on one zero, their energies agreed within 0.13 meV per atom in nine of ten, but about one magnetic run in fifty ended in another state."}, "notes": ["A learned potential took the relaxation's first steps, and DFT finished it. No distortion of lower symmetry was looked for, except any that an order of spins or orbitals brings, so the crystal may be unstable against one.", "The values with spin–orbit coupling rest on a further run, with no atom moved. All the others leave it out.", "The hull is built from a list of measured and predicted phases of these elements, in the same method. Most of those were relaxed by a learned potential and then loosely by DFT, which in a few left the potential's cell as it was.", "In our tests the cohesive energies of 22 transition metals missed by 0.4 eV per atom on average, and a compound carries its elements' errors in proportion.", "The states at the Fermi level are averaged over about 0.1 eV.", "A label such as Pd1 counts that element's sites, in the structure's order.", "Our list of phases has no other structure of this formula, so none was compared.", "r²SCAN puts grey tin, the reference for Sn, about 0.1 eV per atom too far below white tin, the metal (against the real difference in Mehl et al., arXiv:2010.07168). So a metal's formation energy can be about 0.1 eV too high for each Sn atom, as our fit to measured intermetallics also finds, with a wide scatter. That changes its energy above the hull only where elemental Sn is a competing phase."], "structure": {"cell": {"a": 12.016, "b": 5.835, "c": 8.118, "beta": 127.51}, "sites": [["Ba", "4i", 0.2515, 0, 0.8037], ["Pd", "4i", 0.2553, 0, 0.3668], ["Pd", "8j", 0.0369, 0.2502, 0.3045], ["Sn", "2a", 0, 0, 0], ["Si", "2d", 0, 0.5, 0.5]], "relaxed_in": "r²SCAN", "before_relaxation": {"source": "a calculated one from the Alexandria database", "space_group": "C2/m", "cell": {"a": 12.11, "b": 5.914, "c": 8.161, "beta": 127.43}, "sites": [["Ba", "4i", 0.2546, 0, 0.8055], ["Pd", "4i", 0.2552, 0, 0.368], ["Pd", "8j", 0.0351, 0.2487, 0.3045], ["Sn", "2a", 0, 0, 0], ["Si", "2d", 0, 0.5, 0.5]]}}, "values": {"formation_energy_eV_per_atom": -0.677, "energy_above_hull_meV_per_atom": 29, "cohesive_energy_eV_per_atom": 4.34, "band_gap_eV": 0.0, "states_at_fermi_level_per_eV_per_atom": 0.41, "unenhanced_sommerfeld_coefficient_mJ_per_K2_per_mol_of_atoms": 0.98, "density_g_per_cm3": 7.8, "volume_Å3_per_atom": 22.58, "magnetic_order": "none", "formation_energy_with_spin_orbit_eV_per_atom": -0.673, "band_gap_with_spin_orbit_eV": 0.0, "states_at_fermi_level_with_spin_orbit_per_eV_per_atom": 0.42, "dimensions_of_bonding": 3, "is_polar": false, "nearest_neighbours_Å": {"Pd–Si": 2.39, "Pd–Sn": 2.67, "Ba–Pd": 3.21}, "neighbours": {"Ba": "11 Pd at 3.21 to 3.67 Å and 2 Sn at 3.76 Å [1 more Sn at 4.19 Å]", "Pd1": "1 Si at 2.44 Å, 1 Sn at 2.68 Å, 4 Pd (2 at 2.71 and 2 at 2.77 Å) and 3 Ba (2 at 3.21 and 1 at 3.57 Å)", "Pd2": "1 Si at 2.39 Å, 1 Sn at 2.67 Å, 4 Pd at 2.71 to 2.92 Å and 4 Ba at 3.35 to 3.67 Å", "Sn": "6 Pd (4 at 2.67 and 2 at 2.68 Å) and 4 Ba at 3.76 Å [2 more Ba at 4.19 Å]", "Si": "6 Pd (4 at 2.39 and 2 at 2.44 Å)"}, "shortest_distances_of_other_pairs_Å": {"Ba–Si": 3.83}, "lowest_mixture_of_other_formulas": [{"formula": "BaPd4Si", "space_group": "Pnma", "share_of_atoms": 0.6, "formation_energy_eV_per_atom": -0.672, "structure_is_by_analogy": true}, {"formula": "BaPd2Sn", "space_group": "Pmmn", "share_of_atoms": 0.4, "formation_energy_eV_per_atom": -0.755, "structure_is_from": "Alexandria"}], "energy_above_that_mixture_meV_per_atom": 29}, "notes_on_the_results": {"notes": ["The formation energy is relative to bcc Ba, fcc Pd (ferromagnetic in r²SCAN, unlike the real metal; the moments lower that metal by about 10 meV per Pd atom), grey Sn and diamond Si.", "No lower state came from starting with parallel spins."]}, "run_times": {"relaxation_and_ground_state": ["The learned potential PET-MAD, first guess at the structure, which DFT may not use (10 atoms): 8 s on 4 vCPUs (AMD EPYC).", "r²SCAN single point, 2 runs (10 atoms): 16 s (45 k-points, spin-polarised) and 16 s (144 k-points, light settings) on 4 vCPUs (AMD EPYC).", "r²SCAN single point, 3 runs (10 atoms): from 10 s (144 k-points, spin-polarised, light settings) to 13 s (400 k-points) on 16 vCPUs (AMD EPYC), summing to 33 s.", "r²SCAN relaxation (10 atoms, 192 k-points, 5 steps): 19 s on 16 vCPUs (AMD EPYC).", "r²SCAN single point with band energies (10 atoms, 200 k-points, bands at 298 k-points): 28 s on 16 vCPUs (AMD EPYC).", "r²SCAN single point with density of states (10 atoms, 100 k-points, 800-point k-mesh for the density of states): 11 s on 16 vCPUs (AMD EPYC).", "r²SCAN+SOC single point with density of states (10 atoms, 100 k-points, 800-point k-mesh for the density of states): 51 s on 16 vCPUs (AMD EPYC).", "Together these used 41 vCPU-minutes."]}}